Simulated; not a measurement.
{"formula": "LaMg2Pd2", "space_group": "I4/mmm", "property": "Bader charges", "method": {"name": "r²SCAN, with Bader's analysis of the density", "program": "our DFT code", "known_error": "In our tests on over 100 crystals, our DFT code's and VASP's mean charges of an element differed by 0.01 e in the median, and by about 0.3 e at most, in perchlorates, where our DFT code's match a calculation with all the electrons."}, "notes": ["A Bader charge is not an oxidation state: in a salt it's usually smaller, and in an alloy it also counts how the atoms share the space.", "Our own script averages the atoms' charges, and gives any maximum of the density on a bond between two like atoms of a non-metal or metalloid to those atoms.", "Electrons between the atoms, as in an electride, count as an atom's unless the density has a maximum there."], "structure": {"cell": {"a": 4.167, "c": 12.376}, "sites": [["La", "2a", 0, 0, 0], ["Mg", "4d", 0, 0.5, 0.25], ["Pd", "4e", 0, 0, 0.3899]], "relaxed_in": "r²SCAN", "starting_structure": "a calculated one from the Alexandria database"}, "values": {"mean_charges_e": {"La": 1.54, "Mg": 1.44, "Pd": -2.2}, "mean_basin_volumes_Å3": {"La": 23.5, "Mg": 7.3, "Pd": 34.7}}, "ground_state": {"method": "r²SCAN", "program": "our DFT code", "energy_above_hull_meV_per_atom": 19, "magnetic_order": "none"}, "run_times": {"this_property": ["Our DFT code, r²SCAN single point with Bader charges (5 atoms, 800 k-points): 11 s on 4 vCPUs (AMD EPYC)."]}}